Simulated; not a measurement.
{"formula": "Mn2AlC", "space_group": "R3m", "property": "optical response and colour of a metal", "method": {"name": "r²SCAN", "program": "dft", "known_error": "In our tests on 21 metals, its reflectance near 633 nm missed the measured one by 4 percentage points in the median, but by 19 to 28 in copper, TiN and AuAl₂, and in an earlier test by 38 in VN."}, "notes": ["The spectrum is that of independent particles, without local fields or spin–orbit coupling. The free electrons' damping isn't calculated, but taken as 0.1 eV. The transitions between bands are smeared by 0.1 eV, and their lifetimes, which would smooth peaks and dips, are left out.", "A reflectance is a flat surface's at normal incidence, and the colour is that of its mirror reflection in daylight. They and ε are means over polarisations. The film is free-standing and has that mean ε, and the sunlight is AM1.5G. The sphere is far smaller than the wavelength, and a value for a range is a mean over photon energy.", "These are the figures of the magnetic order that is given, and can change much with that order. The plasma energy and colour can be far off if the moments are false.", "The lowest plasmon is taken as the first energy at which ε₁ rises through zero with an ε₂ under 2, or under 5 if that zero is sharp. The strongest peak of energy loss can lie far higher. Over 8 eV ε₁ often grazes zero, so the plasmon can be many eV wide, and another zero could have counted. Its energy hasn't been tested against measurement.", "The remaining notes are on the crystal's structure and ground state.", "r²SCAN can give a metal moments that are too large, or that the real one lacks, and can choose the wrong order."], "caution": "The crystal's structure or ground state is in some doubt; see the notes after the results.", "values": {"unscreened_plasma_energy_of_free_electrons_eV": 2.77, "least_unscreened_plasma_energy_over_polarisations_eV": 2.44, "polarisation_of_plasmon_and_onset": "across c", "lowest_plasmon_eV": 13.64, "interband_onset_eV": null, "reflectance_percent": {"450 nm": 48, "550 nm": 52, "633 nm": 54, "650 nm": 53}, "permittivity_at_633_nm": {"ε1": 9.9, "ε2": 26}, "interband_ε2": {"0.5 eV": 38, "0.75 eV": 33, "1 eV": 32, "1.25 eV": 24, "1.5 eV": 19, "2 eV": 26, "3 eV": 15, "5 eV": 14}, "colour_CIELAB": {"L*": 77, "a*": 0, "b*": 4, "C*": 4}, "sunlight_absorbed_by_an_opaque_piece_percent": 48, "daylight_through_a_10_nm_film_percent": 20, "width_of_hyperbolic_range_eV": 0.0, "absorption_of_a_small_sphere_in_water_um2_per_um3": {"400 to 700 nm": 12, "700 to 1350 nm": 4.9}, "mean_interband_ε2_from_800_to_2500_nm": 29}, "structure": {"cell": {"a": 2.849, "c": 19.227}, "sites": [["Mn", "3a", 0, 0, 0], ["Mn", "3a", 0, 0, 0.2199], ["Al", "3a", 0, 0, 0.4435], ["C", "3a", 0, 0, 0.6103]], "relaxed_in": "r²SCAN", "starting_structure": "a calculated one from the Alexandria database"}, "ground_state": {"method": "r²SCAN", "program": "dft", "energy_above_hull_meV_per_atom": 24, "magnetic_order": "antiferromagnetic"}, "notes_on_the_results": {"notes": ["The free electrons' plasma energy is 2.77 eV (2.9 across c and 2.4 along c). The plasmon is given for light polarised across c, where the crystal conducts best. That polarisation's ε₁ first rises through zero at 0.46 eV, but with an ε₂ of 37 that is too damped to count as a plasmon. The lowest zero that is sharp, or has little loss, is the plasmon at 13.64 eV.", "Up to 8 eV, the mean ε₂ of the transitions between bands has local peaks of 26 at 2.0 eV and 16 at 4.2 eV. For light polarised across c, the ε₂ of the transitions between bands is already over 1 at 0.3 eV, the lowest energy that is looked at, so no onset is given. A clear window, in which it stays under 1 just above the plasmon, is looked for only where the plasmon lies under 5 eV.", "At 633 nm, depending on the polarisation, it reflects 55% across c and 52% along c, a contrast of 3 points.", "The absorption of a small sphere of it in water has no strong, clear peak between 0.5 and 5 eV, but rises to 38 μm² per μm³ by 5 eV. The sphere's plasmon needs ε₁ near −3.5 and a small ε₂.", "From 4.22 eV to 4.98 eV, ε₁ is negative for one polarisation and positive for another, and that is the widest of several such stretches. But to count as hyperbolic it has to be larger in size than ε₂ in both, and no such range is 0.05 eV wide. Within that stretch it comes nearest at 4.44 eV, where ε is −3.1 + 12i across c and 3.1 + 14i along c.", "The remaining notes are on the crystal's structure and ground state.", "The crystal lies 24 meV per atom above another structure of this formula, one built by analogy with a form of Cr₂AlC, in space group P6_3/mmc."]}, "run_times": {"this_property": ["r²SCAN single point with independent-particle optics (8 atoms, 2,888 k-points, 89 bands, k·p interpolation between the k-points, spin-polarised): 2.0 min on 16 vCPUs (Intel Xeon)."]}}